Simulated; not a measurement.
{"formula": "NaIn3I8", "space_group": "C2/m", "property": "relaxed structure and formation energy", "method": {"name": "r²SCAN+rVV10", "program": "our DFT code"}, "notes": ["The values with spin–orbit coupling rest on a further run, with no atom moved. All the others leave it out. In our tests on six compounds, our DFT code and VASP differed by 0.01 eV per atom on average in the coupling's effect on the formation energy.", "The hull is built from a list of measured and predicted phases of these elements, in the same method. Most of those were relaxed by a learned potential and then loosely by DFT, which in a few left the potential's cell as it was.", "A label such as In1 counts that element's sites, in the structure's order.", "The formation energy is relative to bcc Na, fcc In and solid I₂.", "Our list of phases has no other structure of this formula, so none was compared.", "The gap of a halide in r²SCAN+rVV10 is typically 25 to 35% too narrow, by our tests."], "values": {"formation_energy_eV_per_atom": -0.705, "energy_above_hull_meV_per_atom": 41, "cohesive_energy_eV_per_atom": 2.43, "band_gap_eV": 1.94, "gap_is_direct": false, "least_direct_gap_eV": 2.11, "density_g_per_cm3": 4.36, "volume_Å3_per_atom": 43.9, "magnetic_order": "none", "formation_energy_with_spin_orbit_eV_per_atom": -0.693, "band_gap_with_spin_orbit_eV": 1.89, "least_direct_gap_with_spin_orbit_eV": 2.03, "dimensions_of_bonding": 3, "is_polar": false, "nearest_neighbours_Å": {"In–I": 2.71, "Na–I": 3.11}, "neighbours": {"Na": "6 I (2 at 3.11 and 4 at 3.19 Å) [NaI₆ octahedron, angles 85 to 95°]", "In1": "6 I (4 at 3.46 and 2 at 3.47 Å) [InI₆ octahedron, angles 76 to 104°]", "In2": "4 I (1 at 2.71, 1 at 2.72 and 2 at 2.77 Å) [InI₄ tetrahedron, angles 104 to 119°]", "I1": "1 In at 2.71 Å and 1 Na at 3.11 Å", "I2": "2 In at 2.72 and 3.47 Å (129° apart)", "I3": "2 In at 2.77 and 3.46 Å and 1 Na at 3.19 Å"}, "lowest_mixture_of_other_formulas": [{"formula": "InI3", "space_group": "C2/m", "share_of_atoms": 0.444, "formation_energy_eV_per_atom": -0.614, "structure_is_by_analogy": true}, {"formula": "NaInI3", "space_group": "P2_1/m", "share_of_atoms": 0.417, "formation_energy_eV_per_atom": -0.945, "structure_is_by_analogy": true}, {"formula": "In2I3", "space_group": "P2_12_12_1", "share_of_atoms": 0.139, "formation_energy_eV_per_atom": -0.566, "structure_is_by_analogy": true}], "energy_above_that_mixture_meV_per_atom": 41}, "structure": {"cell": {"a": 12.123, "b": 8.701, "c": 10.029, "beta": 95.07}, "sites": [["Na", "2a", 0, 0, 0], ["In", "2c", 0, 0, 0.5], ["In", "4i", 0.3817, 0, 0.2247], ["I", "4i", 0.2552, 0, -0.0123], ["I", "4i", 0.2812, 0, 0.4567], ["I", "8j", 0.0219, 0.2488, 0.2345]], "relaxed_in": "r²SCAN+rVV10", "before_relaxation": {"source": "a calculated one from the Alexandria database", "space_group": "C2/m", "cell": {"a": 12.863, "b": 8.892, "c": 10.382, "beta": 92.84}, "sites": [["Na", "2a", 0, 0, 0], ["In", "2c", 0, 0, 0.5], ["In", "4i", 0.3687, 0, 0.2291], ["I", "4i", 0.2505, 0, 0.0024], ["I", "4i", 0.2665, 0, 0.455], ["I", "8j", 0.0026, 0.2514, 0.2359]]}}, "notes_on_the_results": {"notes": ["DFT reaches this structure both by itself and after a learned potential has taken the relaxation's first steps. No distortion of lower symmetry was looked for, except any that an order of spins or orbitals brings, so the crystal may be unstable against one.", "Through its 6 I, Na shares edges with 2 In, and corners with 6 In. Through its 6 I, In1 shares edges with 2 Na, and corners with 6 In (In–I–In 116 to 129°). Through its 4 I, In2 shares corners with 3 Na and 3 In (In–I–In 116 to 129°).", "No moments survive from a start with parallel spins.", "The band gap is indirect, from a point near k = (0, 0.3, 0.5) to Γ. The least direct gap lies at a point near k = (0.2, 0, −0.25). Here k is in the reciprocal axes of the conventional cell."], "on_the_method": {"known_error": "On compounds with a large volume per atom in our tests, it missed measured formation enthalpies by 0.06 eV per atom and volumes by 1.7% on average. Its competing phases and elements may have used any of our builds. Put on one zero, their energies agreed within 0.13 meV per atom in nine of ten, but about one magnetic run in fifty ended in another state."}}, "run_times": {"relaxation_and_ground_state": ["Our DFT code, r²SCAN+rVV10 single point, 3 runs (12 atoms): from 7 s (16 k-points) to 38 s (18 k-points, spin-polarised) on 4 vCPUs, summing to 61 s.", "Our DFT code, r²SCAN+rVV10 relaxation, 3 runs (12 atoms): from 13 s (16 k-points, 4 steps) to 50 s (18 k-points, 7 steps) on 4 vCPUs, summing to 82 s.", "Our DFT code, r²SCAN+rVV10 relaxation (12 atoms, 75 k-points, 2 steps): 3 s on one H100 GPU.", "Our DFT code, r²SCAN+rVV10 single point with band energies (12 atoms, 18 k-points, bands at 55 k-points): 3 s on one H100 GPU.", "Our DFT code, r²SCAN+rVV10 single point with band energies, 2 runs (12 atoms, 18 k-points): 12 s (bands at 15 k-points) and 17 s (bands at 30 k-points) on 4 vCPUs.", "Our DFT code, r²SCAN+rVV10+SOC single point with band energies (12 atoms, 16 k-points, bands at 13 k-points): 3 s on one H100 GPU.", "Together these used 11 vCPU-minutes and 9 s of an H100."]}}